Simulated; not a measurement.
{"formula": "AlF3", "space_group": "R-3c", "property": "point defect", "of": {"defect": "interstitial W"}, "method": {"name": "DD-RSH-CAM supercell at one k-point, with the atoms relaxed from where r²SCAN left them after a search in PBEsol, and corrected for its size, with r²SCAN's changes of energy in a larger supercell of 152 atoms", "program": "VASP 6.6.1, with our DFT code for the band gap and the permittivities, and pydefect 0.10.1 for the correction", "known_error": "Only four levels of V to Ni in semiconductors were checked, which were 0.5 eV from measured ones on average and up to 1.2; those tests had no larger supercell, no relaxation in the hybrid and no 4d or 5d guest. This method failed a later check on impurities of many sorts, though it would have passed without the cases in Ge. It missed 6 of 24 measured levels, and we allowed at most a fifth. With each missed one put at a band edge, it was off by 19% of the gap on average, and a guess of mid-gap by 28%. That leaves out 82 more, which it hadn't settled or hadn't been run for. Of the 17 in hosts other than Ge it missed 3, and was off by 14%, against that guess's 25%."}, "notes": ["Charges from +6 to −4 were calculated, in a supercell of 64 atoms whose images lie 9.8 Å apart. There, at one mean-value k-point, away from Γ, VASP relaxed 42 defect structures with PBEsol, and then, with r²SCAN, the best at each charge that the defect held. A relaxation stops, often at its first step in the second functional, once it is predicted to gain under 4 meV more in the first or 8 meV in the second, and that gain is counted. One that runs out of steps may have up to 50 meV left. The size correction (after Kumagai and Oba) uses a static permittivity of 4.7 to 4.9 by axis.", "Spin–orbit coupling is left out, though it is strong in the 5d shell of W, so any level or spin that involves that shell is less sure.", "The remaining notes are on the crystal's structure and ground state.", "The gap of a halide in r²SCAN is typically 25 to 35% too narrow, by our tests."], "caution": "Some of these results are doubtful; see the notes after them.", "structure": {"cell": {"a": 4.884, "c": 12.482}, "sites": [["Al", "6b", 0, 0, 0], ["F", "18e", 0.4136, 0, 0.25]], "relaxed_in": "r²SCAN", "starting_structure": "a measured one from the Crystallography Open Database"}, "values": {"host_band_gap_eV": 15.63, "stable_charges": [5, 4, 3, 2, 1, 0, -2, -3], "further_charges_may_be_stable": true, "transition_levels": [{"charges": "+5/+4", "above_valence_band_eV": 3.67, "below_conduction_band_eV": 11.96}, {"charges": "+4/+3", "above_valence_band_eV": 4.57, "below_conduction_band_eV": 11.06}, {"charges": "+3/+2", "above_valence_band_eV": 7.41, "below_conduction_band_eV": 8.22}, {"charges": "+2/+1", "above_valence_band_eV": 9.92, "below_conduction_band_eV": 5.71}, {"charges": "+1/0", "above_valence_band_eV": 11.21, "below_conduction_band_eV": 4.43}, {"charges": "0/-2", "above_valence_band_eV": 12.72, "below_conduction_band_eV": 2.92}, {"charges": "-2/-3", "above_valence_band_eV": 13.24, "below_conduction_band_eV": 2.39}], "capture_of_a_carrier": {"charge_before": 3, "captures": "electron", "zero_phonon_line_eV": 8.22, "relaxation_energy_eV": 2.94, "mean_phonon_energy_meV": 50, "huang_rhys_factor": 59.1, "classical_barrier_to_nonradiative_capture_eV": 2.38, "emission_peak_if_radiative_eV": 5.29, "emission_width_at_300_K_eV": 1.04}}, "ground_state": {"method": "r²SCAN", "program": "our DFT code", "energy_above_hull_meV_per_atom": 0, "magnetic_order": "none"}, "notes_on_the_results": {"notes": ["VASP then relaxed the perfect cell and eleven of the defect's structures in DD-RSH-CAM, on the same lattice. The perfect cell's atoms moved by up to 0.13 Å, which gained 0.80 eV, and the defect's structures were given the same moves beforehand. The valence-band top is the perfect cell's highest level, moved by r²SCAN's step from its k-point to the true top. The gap of 15.63 eV is DD-RSH-CAM's by our DFT code on r²SCAN's structure, plus the 0.14 eV by which relaxing widened it at the cell's k-point. DD-RSH-CAM's share of exact exchange falls from 100% at short range to 52% at long range, which is the inverse of the crystal's electronic permittivity, and is half way between at 0.3 Å.", "With r²SCAN, VASP also relaxed the states that are stable or nearly so in a larger supercell, of 152 atoms whose images lie 12.5 Å apart, and corrected them likewise. That changed their energies by +0.08 eV at +5, +0.11 eV at +4, +0.03 eV at +3, +0.14 eV at +2, +0.01 eV at +1, −0.29 eV at 0, −0.47 eV at −1, −0.72 eV at −2 and −0.53 eV at −3. DD-RSH-CAM wasn't run in that cell, and its energies at those charges are given the same changes. A still larger cell might move a level by up to as much again, either way.", "As the Fermi level rises through the gap, the defect's charge goes from +5 to +4, then +3, then +2, then +1, then 0, then −2, then −3. (+5/+4) lies 3.67 eV above the valence-band top and 11.96 eV below the conduction-band bottom. (+4/+3) lies 4.57 eV above the valence-band top and 11.06 eV below the conduction-band bottom. (+3/+2) lies 7.41 eV above the valence-band top and 8.22 eV below the conduction-band bottom. (+2/+1) lies 9.92 eV above the valence-band top and 5.71 eV below the conduction-band bottom. (+1/0) lies 11.21 eV above the valence-band top and 4.43 eV below the conduction-band bottom. (0/−2) lies 12.72 eV above the valence-band top and 2.92 eV below the conduction-band bottom. It takes more than one electron at once, but there the charge −1 lies 0.06 eV higher, so near that a negative U isn't shown. (−2/−3) lies 13.24 eV above the valence-band top and 2.39 eV below the conduction-band bottom.", "Counting from the valence-band top, the study from r²SCAN's energies, in HSE06's gap of 10.5 eV, has (+5/+4) at 0.21 eV; (+4/+3) at 1.80 eV; (+3/+2) at 3.95 eV; (+2/+1) at 6.69 eV; (+1/0) at 7.79 eV; (0/−1) at 9.07 eV; (−1/−2) at 9.45 eV; (−2/−3) at 10.09 eV. That puts (+5/+4) 10.30 eV, (+4/+3) 8.71 eV, (+3/+2) 6.56 eV, (+2/+1) 3.82 eV, (+1/0) 2.72 eV, (0/−1) 1.44 eV, (−1/−2) 1.06 eV and (−2/−3) 0.42 eV below HSE06's conduction-band bottom.", "At a charge of +4, with two unpaired electrons and 95% of the atoms' spin on one W, it has 7 F at 1.97 to 2.10 Å, and one F atom has moved 0.7 Å towards it. At a charge of +5, with one unpaired electron and 94% of the atoms' spin on one W, it has 8 F at 1.91 to 2.04 Å, and 2 F atoms have moved 0.8 to 0.9 Å towards it. At a charge of +3, with three unpaired electrons and 95% of the atoms' spin on one W, it has 6 F at 2.03 to 2.09 Å. At a charge of +2, with two unpaired electrons and 94% of the atoms' spin on one W, it has 6 F at 2.01 to 2.13 Å. At a charge of +1, with one unpaired electron and 94% of the atoms' spin on one W, it has 6 F at 2.07 to 2.22 Å and 1 Al at 2.39 Å, and 3 F atoms have moved 0.6 to 0.7 Å off their sites.", "The defect's own relaxation in DD-RSH-CAM gained 1.19 eV at +6, 1.01 eV at +5, 0.59 eV at +4, 0.32 eV at +3, 0.33 eV at +2, 0.27 eV at +1, 0.37 eV at 0, 0.51 eV at −1, 0.61 eV at −2, 0.57 eV at −3 and 0.70 eV at −4.", "At a charge of +3 the defect can capture an electron from the conduction-band bottom, which frees 8.22 eV. The atoms then move, by 7.4 amu^½ Å in mass-weighted distance, and give 2.94 eV to phonons, so the emission peaks at 5.29 eV. Of that relaxation, 0.91 eV is the correction for the cell's size, mostly for the ions' polarisation beyond it. The motion and its forces are only those within the cell. By the forces that set off that motion, the phonons' mean energy is 50 meV, and so the Huang–Rhys factor is 59. That makes the band 0.90 eV wide at half its height in the cold, and 1.04 eV at 300 K. The two states' parabolas cross 2.4 eV up, which is the classical barrier to capture without light. Any error in DD-RSH-CAM's gap passes into these energies. Stiff modes rule the phonons' mean energy, so the Huang–Rhys factor is a lower bound. This isn't the light of a transition within W's own d or f shells, which wasn't calculated. This hybrid's light wasn't checked against measurement.", "Where W has a partly filled d or f shell, its levels are less sure, since its starting structures and spins come from semilocal functionals, and a hybrid too can misplace such a shell. At a charge of +5 the correction for the cell's size is 11.7 eV. It takes the charge as a point, and hasn't been tested here at so high a charge, so what rests on that state is less sure than usual.", "Each charge's spin was chosen at a k-point that splits degenerate levels, and in PBEsol unless another came close there, so a higher one may be the true one. Only its likeliest places were calculated, so a lower one may have been missed. At a charge of −2 the larger supercell changed the energy by far more than is usual, so the two cells may have relaxed to different structures, and the energies and levels there are less sure. Only the nearest neighbours are listed, so longer bonds may be left out.", "In r²SCAN another spin lay about as low at a charge of 0. The hybrid may not have been run with that spin, so such a charge may be more stable than it seems here.", "In the study in r²SCAN, the last hole at a charge of +5 is bound hardly more deeply, if at all, than one that traps itself in the perfect crystal, which gains 1.62 eV with its self-interaction avoided. So it may belong or pass to the host, and that charge may not be stable. In our tests on seven alkali halides, DD-RSH-CAM's gap was within 0.45 eV of the measured one in five, and 0.8 and 1.3 eV too wide in the two fluorides. So this gap may be too wide, and levels may lie nearer one edge or both than is given.", "The functionals r²SCAN and DD-RSH-CAM agree that this defect can turn positive (a donor level) or negative (an acceptor level), but not on its charges: in r²SCAN it is stable at a charge of +5, +4, +3, +2, +1, 0, −1, −2 and −3; in DD-RSH-CAM at +5, +4, +3, +2, +1, 0, −2 and −3. A level counts here however deep it is, and needn't dope the crystal. Further charges may be stable in DD-RSH-CAM. The defect has no settled list of charges in HSE06. Of the levels that can be compared, (+5/+4) differs most: r²SCAN and DD-RSH-CAM put it 2% and 23% of the way up their gaps, and differ by 21% of the gap. Levels that aren't settled in HSE06 are left out of this comparison, and the functionals may differ more on those. These results aren't independent: each hybrid starts from r²SCAN's structures and spins and tries no other charge, and r²SCAN takes HSE06's band edges."]}, "run_times": {"this_property": ["Our DFT code, r²SCAN DFPT permittivity and Born charges with their ground state (8 atoms, 5×5×5 k-mesh, further k-points of its own for the field's response): 6 s on 4 vCPUs (AMD EPYC).", "Our DFT code, RPA@r²SCAN dielectric matrix at one q-point with its ground state (8 atoms, 9 k-points, 772 empty bands, 150 eV screening cutoff): 7 s on 4 vCPUs (AMD EPYC).", "Our DFT code, DD-RSH-CAM single point (8 atoms, 4×4×4 k-mesh): 6 s on 16 vCPUs (AMD EPYC).", "Our DFT code, DD-RSH-CAM's screened stand-in single point with band energies (8 atoms, 4×4×4 k-mesh, bands at 1 k-point): 11 s on 16 vCPUs (AMD EPYC).", "Our DFT code, r²SCAN single point (8 atoms, 5×5×5 k-mesh): 4 s on 4 vCPUs (AMD EPYC).", "Our DFT code, HSE06 single point with band energies (8 atoms, 4×4×4 k-mesh, bands at 1 k-point): 8 s on 16 vCPUs (AMD EPYC).", "Our DFT code, r²SCAN single point with band energies (8 atoms, 6×6×6 k-mesh, bands at 4 k-points): 4 s on 4 vCPUs (AMD EPYC).", "Our DFT code, r²SCAN DFPT Γ-point phonons, permittivity and Born charges with their ground state (8 atoms, 5×5×5 k-mesh, further k-points of its own for the field's response): 8 s on 16 vCPUs (AMD EPYC).", "pydefect, finite-size charge corrections, 67 runs: 1 to 4 s each on 4 vCPUs, summing to 2.6 min.", "Its runs, timed or not, include those on the perfect crystal, and the semilocal search for the defect's structures."]}}